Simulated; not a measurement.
{"formula": "TlVCl3", "space_group": "P6_3/mmc", "property": "magnetic ground state among collinear orders", "method": {"name": "r²SCAN+U+rVV10 (U = 1 eV on V)", "program": "dft", "known_error": "On oxides and halides with a U in our tests, it told rightly whether a magnet has a net moment or is an antiferromagnet in 158 of 184, missed measured ordered moments by 0.3 μB on average, and gave an order to 10 of 11 that really have none. Its competing phases and elements may have used any of our builds. Put on one zero, their energies agreed within 0.13 meV per atom in nine of ten, but about one magnetic run in fifty ended in another state."}, "notes": ["The moments are spins alone, and a site's is that within a sphere whose radius is about 0.4 of its atom's shortest bond.", "The values with spin–orbit coupling rest on a further run, with no atom moved and the spins started along c. All the others leave it out.", "In our tests on five chlorides and bromides, the gap in r²SCAN with a U was up to 1.5 eV too narrow.", "With spin–orbit coupling a gap in r²SCAN+U+rVV10 is usually too narrow, so it needn't be nearer the real one than the gap without."], "caution": "Some of these results are doubtful; see the notes after them.", "values": {"magnetic_order": "antiferromagnetic", "kind_of_order_is_decided_in_this_method": true, "net_moment_μB_per_formula_unit": 0.0, "site_moments_μB": {"V": [2.42, -2.42]}, "with_spin_orbit": {"sizes_of_spin_moments_μB": {"V": 2.42}}, "without_it_on_the_same_k_points": {"sizes_of_spin_moments_μB": {"V": 2.42}}, "list_of_orders": [{"order": "the ground state's order (spins opposed in all of the V–V pairs at 3.05 Å and 2/3 at 6.85 Å)", "energy_meV_per_magnetic_atom": -112}, {"order": "spins opposed in all of the V–V pairs at 3.05 Å and none at 6.85 Å", "energy_meV_per_magnetic_atom": -112}, {"order": "spins opposed in half of the V–V pairs at 3.05 Å and 2/3 at 6.85 Å", "energy_meV_per_magnetic_atom": -59}, {"order": "spins opposed in half of the V–V pairs at 3.05 Å and none at 6.85 Å", "energy_meV_per_magnetic_atom": -58}, {"order": "parallel spins", "energy_meV_per_magnetic_atom": 0}]}, "structure": {"cell": {"a": 6.887, "c": 5.932}, "sites": [["Tl", "2c", "1/3", "2/3", 0.25], ["V", "2a", 0, 0, 0], ["Cl", "6h", 0.8341, 0.6682, 0.25]], "relaxed_in": "r²SCAN+U+rVV10 (U = 1 eV on V)", "starting_structure": "a calculated one from the Materials Project"}, "ground_state": {"method": "r²SCAN+U+rVV10", "program": "dft", "energy_above_hull_meV_per_atom": 0}, "notes_on_the_results": {"notes": ["By their coarse meshes of k-points, the list's energies can be several meV off.", "Spins are opposed in all of the V–V pairs at 2.97 Å. The spins form alternating (102) layers, 2.7 Å apart.", "This is the lowest state found from seven collinear starts. The list's distances and energies, per V, are from rougher runs with fewer k-points, on the structure relaxed from parallel spins. With the two compared states relaxed and with the full k-points, this state lies 128 meV per V below parallel spins. The list leaves out further states, from −0.5 up."]}}